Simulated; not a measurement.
{"formula": "ZrRh4Pt7", "space_group": "P-1", "property": "electric field gradients and quadrupole couplings", "method": {"name": "r²SCAN", "program": "dft", "known_error": "These runs use's own PAW data, which differ from the ground state's."}, "notes": ["The gradients are for atoms at rest. Vzz is the tensor's principal value of largest size. A coupling is the size of eQVzz/h, for the isotope's tabulated quadrupole moment Q (Stone, IAEA, INDC(NDS)-0833, 2021). A site's number counts its element's sites in the structure's order.", "Spin–orbit coupling is left out, which can move the gradients at and beside Pt. In our tests it moved some heavy elements' by next to nothing, and Bi's in Bi₂Se₃ by over half."], "caution": "Some of these results are doubtful; see the notes after them.", "values": {"sites": {"Zr": {"Vzz_1e21_V_per_m2": 2.22, "asymmetry": 0.97, "isotope": "91Zr", "quadrupole_coupling_size_MHz": 9.45, "highest_NQR_line_MHz": 2.51}, "Rh1": {"Vzz_1e21_V_per_m2": -2.71, "asymmetry": 0.51}, "Rh2": {"Vzz_1e21_V_per_m2": 2.26, "asymmetry": 0.57}, "Pt1": {"Vzz_1e21_V_per_m2": 16.8, "asymmetry": 0.48, "Vzz_axis": "along b (towards a neighbouring Zr)"}, "Pt2": {"Vzz_1e21_V_per_m2": 1.96, "asymmetry": 0.88, "Vzz_axis": "at 88° to its shortest bond (to Pt)"}, "Pt3": {"Vzz_1e21_V_per_m2": -4.41, "asymmetry": 0.9, "Vzz_axis": "at 84° to its shortest bond (to Rh)"}, "Pt4": {"Vzz_1e21_V_per_m2": -1.95, "asymmetry": 0.65, "Vzz_axis": "at 62° to its shortest bond (to Pt)"}}}, "structure": {"cell": {"a": 4.832, "b": 5.537, "c": 7.329, "alpha": 112, "beta": 90.31, "gamma": 90.02}, "sites": [["Zr", "1a", 0, 0, 0], ["Rh", "2i", 0.1637, 0.0826, 0.6616], ["Rh", "2i", 0.3266, 0.6693, 0.3306], ["Pt", "1c", 0, 0.5, 0], ["Pt", "2i", 0.1694, 0.5801, 0.6627], ["Pt", "2i", 0.3401, 0.1607, 0.3296], ["Pt", "2i", 0.4987, 0.2534, 0.9992]], "relaxed_in": "r²SCAN", "starting_structure": "a calculated one from the Alexandria database"}, "ground_state": {"method": "r²SCAN", "program": "dft", "energy_above_hull_meV_per_atom": 66, "magnetic_order": "none"}, "notes_on_the_results": {"notes": ["At Pt2, a coarser mesh of k-points changes the gradient by 10%.", "At Pt4, a coarser mesh of k-points changes the gradient by 7%.", "By Löwdin's projections in the DFT code, Pt1's d orbitals hold 8.97 electrons, and dxy + dx²−y² − (dxz + dyz)/2 − dz² is +0.01, with z along the axis of Vzz; Pt2's d orbitals hold 8.91 electrons, and dxy + dx²−y² − (dxz + dyz)/2 − dz² is 0.00, with z along the axis of Vzz; Pt3's d orbitals hold 8.92 electrons, and dxy + dx²−y² − (dxz + dyz)/2 − dz² is −0.02, with z along the axis of Vzz. These counts move charge from anions to cations, so they compare only between sites with like neighbours, and to about 0.03 electron. A positive imbalance makes Vzz more positive, but uneven p orbitals, which aren't counted, often outweigh it.", "The gradient at Pt1, Pt2, Pt3 and Pt4 is what is left of large parts that cancel.", "At Zr, Rh1 and Rh2, a coarser mesh of k-points may change the gradient by up to a quarter, or by 0.04 × 10²¹ V/m² where it is small.", "We haven't compared a gradient at Pt1, Pt2, Pt3 and Pt4 with measurement, so the known error doesn't cover it.", "Where the asymmetry is near 1, Vzz's sign and axis say little."]}, "run_times": {"this_property": ["r²SCAN single point with electric field gradients (12 atoms, 1,120 k-points): 98 s on 16 vCPUs (Intel Xeon).", "r²SCAN single point with electric field gradients on a coarser k-mesh as a check (12 atoms, 480 k-points): 21 s on 16 vCPUs (Intel Xeon).", "r²SCAN single point (12 atoms, 480 k-points): 67 s on 16 vCPUs (Intel Xeon).", "Together these used 50 vCPU-minutes."]}}